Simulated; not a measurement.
{"formula": "LaLuO3", "space_group": "Pnma", "property": "point defect", "of": {"defect": "Zr on La's site"}, "method": {"name": "HSE06 supercell at one k-point, with the atoms held where r²SCAN left them after a search in PBEsol, and corrected for its size", "program": "VASP 6.6.1, with our DFT code for the band gap and the permittivities, and pydefect 0.10.1 for the correction", "known_error": "Twenty donors' levels were 0.13 eV from measured ones on average, but the eight deeper than 0.1 eV were 0.3 off and the worst 1.2."}, "notes": ["Charges from +1 to −3 were calculated, in a supercell of 80 atoms whose images lie 11.6 Å apart. There, at one mean-value k-point, away from Γ, VASP relaxed 21 defect structures with PBEsol, and then, with r²SCAN, the best at each charge that the defect held. A relaxation stops, often at its first step in the second functional, once it is predicted to gain under 4 meV more in the first or 8 meV in the second, and that gain is counted. One that runs out of steps may have up to 50 meV left. The size correction (after Kumagai and Oba) uses a static permittivity of 27 to 39 by axis.", "VASP then ran HSE06 on five of the defect's structures and on the perfect cell, with the atoms held. Those are the states that were stable in r²SCAN or might become so, with any other spin that lay lowest in PBEsol but that neither of the two could hold, and the hybrid hasn't tested any other charge. The valence-band top is the perfect cell's highest level, moved by r²SCAN's step from its k-point to the true top, and the gap of 6.4 eV is HSE06's by our DFT code.", "Where Zr has a partly filled d or f shell, its levels are less sure, since its structures and spins come from semilocal functionals, and a hybrid too can misplace such a shell. Much of the conduction-band bottom lies on La, whose 4f levels r²SCAN misplaces, so the defect's levels are less sure than usual.", "Only the nearest neighbours are listed, so longer bonds may be left out.", "The remaining notes are on the crystal's structure and ground state.", "The gap in r²SCAN is typically 20 to 30% too narrow, by our tests."], "caution": "Some of these results are doubtful; see the notes after them.", "structure": {"cell": {"a": 6.009, "b": 8.373, "c": 5.818}, "sites": [["La", "4c", 0.0491, 0.25, 0.4856], ["Lu", "4a", 0, 0, 0], ["O", "4c", 0.4498, 0.25, 0.62], ["O", "8d", 0.1963, 0.5637, 0.6947]], "relaxed_in": "r²SCAN", "starting_structure": "a calculated one from the Materials Project"}, "values": {"host_band_gap_eV": 6.36, "stable_charges": null, "transition_levels": [{"charges": "+1/0", "above_valence_band_eV": 4.86, "below_conduction_band_eV": 1.51}, {"charges": "0/-2", "above_valence_band_eV": null, "below_conduction_band_eV": null}, {"charges": "-2/-3", "above_valence_band_eV": 5.67, "below_conduction_band_eV": 0.69}]}, "ground_state": {"method": "r²SCAN", "program": "our DFT code", "energy_above_hull_meV_per_atom": 0, "magnetic_order": "none"}, "notes_on_the_results": {"notes": ["The study in r²SCAN has these doubts. The closed shell at a charge of −1 came out unstable beside a stable open one, from whose structure it wasn't started. So a lower form or spin of it may have been missed, and its energy and levels aren't settled. The hybrid ran only on its structures, so a level beside a charge of −1 isn't settled here either.", "As the Fermi level rises through the gap, the defect's charge seems to go from +1 to 0, then −2, then −3. (+1/0) lies 4.86 eV above the valence-band top and 1.51 eV below the conduction-band bottom. (0/−2) isn't settled, and came out 5.19 eV above the valence-band top and 1.17 eV below the conduction-band bottom. It takes more than one electron at once (negative U), and there the charge −1 lies 0.25 eV higher. (−2/−3) lies 5.67 eV above the valence-band top and 0.69 eV below the conduction-band bottom.", "Counting from the valence-band top, the study from r²SCAN's energies, in the same gap, has (+1/0) at 4.79 eV; (0/−2) at 5.13 eV; (−2/−3) at 5.59 eV. Not all of that study's levels are settled.", "At a charge of +1, it has 6 O at 2.06 to 2.30 Å, where La had 6 O at 2.37 to 2.76 Å (of which 1 O is now 3.46 Å away), and lies 0.4 Å off the site. At a charge of 0, with one unpaired electron and 86% of the atoms' spin on one Zr, it has 6 O at 2.10 to 2.46 Å, where La had 6 O at 2.37 to 2.76 Å (of which 1 O is now 3.60 Å away), and lies 0.4 Å off the site. At a charge of −2, with one unpaired electron and 76% of the atoms' spin on one Zr, it has 3 O at 2.06 to 2.10 Å, where La had 6 O at 2.37 to 2.76 Å (of which 3 O are now 3.87 to 3.91 Å away), and lies 0.7 Å off the site, and 3 O atoms have moved 0.7 to 0.8 Å away from the defect's site. At a charge of −3, it has 3 O at 2.07 to 2.13 Å, where La had 6 O at 2.37 to 2.76 Å (of which 3 O are now 3.77 to 4.05 Å away), and lies 0.7 Å off the site, and 2 O atoms have moved 0.8 Å away from the defect's site.", "In r²SCAN another spin lay about as low at a charge of −3. The hybrid may not have been run with that spin, so such a charge may be more stable than it seems here.", "HSE06 often makes so wide a gap too narrow, by a few tenths of an eV or, in the widest, by over 2 eV, so levels may lie further from one edge or both than is given, and one just inside the true gap may be missed."]}, "run_times": {"this_property": ["Our DFT code, r²SCAN single point (20 atoms, 36 k-points): 9 s on 4 vCPUs (Intel Xeon 6975P-C).", "Our DFT code, HSE06 single point with band energies (20 atoms, 24 k-points, bands at 1 k-point): 79 s on 16 vCPUs (AMD EPYC).", "Our DFT code, r²SCAN single point with band energies (20 atoms, 64 k-points, bands at 4 k-points): 56 s on 4 vCPUs (Intel Xeon).", "Our DFT code, r²SCAN DFPT Γ-point phonons, permittivity and Born charges with their ground state (20 atoms, 36 k-points, further k-points of its own for the field's response): 2.8 min on 4 vCPUs (Intel Xeon 6975P-C).", "pydefect, finite-size charge corrections, 26 runs: 2 to 6 s each on 4 vCPUs, summing to 74 s.", "Its runs, timed or not, include those on the perfect crystal, and the semilocal search for the defect's structures."]}}